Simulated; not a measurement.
{"formula": "CaIrO3", "space_group": "Cmcm", "property": "relaxed structure and ground state", "method": {"name": "vdW-DF3-opt2", "program": "VASP 6.6.1", "in_general": "The crystal is relaxed with density functional theory in VASP, a plane-wave PAW code, using vdW-DF3-opt2, a nonlocal van der Waals functional, with spin. DFT starts from a learned potential's guess (PET-MAD or PET-OMat) where that lies near the starting structure, and from the starting structure too where the guess goes far. A few collinear magnetic orders are tried wherever a moment survives, and the relaxation keeps the starting symmetry unless such an order lowers it. All this is at 0 K, for perfectly ordered crystals, without zero-point energy, spin–orbit coupling or a Hubbard U. VASP gives the energies, forces and stresses, and our own optimiser moves the atoms and the cell, with the stress corrected for the finite cutoff.", "caveats": ["The ground state's runs didn't search the filling of the open d or f shell, so a state of lower energy, perhaps with a gap, may have been missed."]}, "structure": {"cell": {"a": 3.183, "b": 9.73, "c": 7.285}, "sites": [["Ca", "4c", 0, 0.2482, 0.25], ["Ir", "4a", 0, 0, 0], ["O", "4c", 0, 0.9219, 0.25], ["O", "8f", 0, 0.3731, 0.5502]], "relaxed_in": "vdW-DF3-opt2", "starting_structure": "a measured one from the Crystallography Open Database", "before_relaxation": {"space_group": "Cmcm", "cell": {"a": 3.136, "b": 9.884, "c": 7.299}, "sites": [["Ca", "4c", 0, 0.2504, 0.25], ["Ir", "4a", 0, 0, 0], ["O", "4c", 0, 0.925, 0.25], ["O", "8f", 0, 0.3728, 0.5504]]}}, "values": {"volume_Å3_per_atom": 11.28, "density_g_per_cm3": 8.25, "formation_energy_eV_per_atom": -1.91, "band_gap_eV": 0.0, "magnetic_order": "antiferromagnetic", "net_spin_moment_μB_per_formula_unit": 0.0, "largest_atomic_spin_moment_μB": 0.27}, "measured": ["Measured at 293 K: a = 3.136 Å, b = 9.884 Å and c = 7.299 Å (Martin et al., American Mineralogist, 2007; COD 9010357). The relaxed volume is 0.3% smaller. In the measured cell, the relaxed fractional coordinates put every atom within 0.04 Å of its measured place."], "notes_on_the_results": {"notes": ["Relaxed CaIrO₃: space group Cmcm, 10 atoms in the primitive cell, 11.28 Å³ per atom, 8.25 g/cm³", "Neighbours: Ca has 8 O (2 at 2.32, 4 at 2.46 and 2 at 2.50 Å) [1 more O at 3.18 Å]. Ir has 6 O (2 at 1.97 and 4 at 2.05 Å) [IrO₆ octahedron, angles 78 to 102°]. O1 has 2 Ir at 1.97 Å (135° apart) and 2 Ca at 2.32 Å. O2 has 2 Ir at 2.05 Å (102° apart) and 3 Ca (2 at 2.46 and 1 at 2.50 Å). The shortest Ca–Ir distance is 3.02 Å, Ca–Ca 3.18 Å and Ir–Ir 3.18 Å.", "Formation energy: −1.910 eV per atom, from fcc Ca (space group Fm-3m), fcc Ir (space group Fm-3m) and O₂ molecules.", "Magnetism: undecided, since the lowest states are too close to rank with confidence. One has a net moment of 0.4 μB per formula unit, and the results here are for another, which is antiferromagnetic, with no net moment. Spins are parallel out to 3.18 Å, and opposed in half of the Ir–Ir pairs at 3.64 Å and in half at 4.84 Å. The spins form (001) layers 3.6 Å apart, two up and two down. The moments within atomic spheres, whose radii are about 0.4 of each atom's shortest bond and so grow with it, are Ir ±0.27; O1 ±0.10 and 0.00; O2 ±0.06 μB.", "This is the lowest state found from ten collinear starts. On the structure relaxed from parallel spins, rougher runs with fewer k-points give the states these energies in meV per Ir, by the share of Ir–Ir pairs that are opposed: this order (half at 3.64 Å and none at 5.12 Å), −2.3; half at 3.64 Å and all at 5.12 Å, −2.3; all at 3.64 Å and none at 5.12 Å, −0.5; parallel, 0. With each relaxed and with the full k-points, this state lies 4.2 meV per Ir below parallel spins. The list leaves out further states, from +0.4 up.", "Band gap (vdW-DF3-opt2): none, so it is a metal. The density of states at the Fermi level, averaged over about 0.1 eV, is 0.47 per eV per atom."]}, "run_times": {"this_calculation": ["VASP, vdW-DF3-opt2 single point, 9 runs (10 atoms): from 48 s (144 k-points, light settings) to 2.9 min (432 k-points, spin-polarised) on 16 vCPUs (AMD EPYC), summing to 14 min.", "VASP, vdW-DF3-opt2 single point, 8 runs (20 atoms, spin-polarised, light settings): from 2.0 min (80 k-points) to 3.0 min (81 k-points) on 32 vCPUs, summing to 19 min.", "The learned potential PET-OMat, finite-difference Hessian to precondition DFT's relaxation, 7 runs: from 9 s to 12 s (both of those: 10 atoms) on 4 vCPUs (Intel Xeon), summing to 67 s.", "VASP, vdW-DF3-opt2 relaxation, 4 runs (10 atoms, spin-polarised): from 4.0 min (160 k-points, 4 steps) to 8.0 min (432 k-points, 3 steps) on 16 vCPUs (AMD EPYC), summing to 25 min.", "VASP, vdW-DF3-opt2 relaxation, 3 runs (20 atoms, spin-polarised, 3 steps): from 9.3 min (80 k-points) to 15 min (216 k-points) on 32 vCPUs (AMD EPYC), summing to 35 min.", "VASP, vdW-DF3-opt2 single point with band energies (20 atoms, 216 k-points, bands at 130 k-points, spin-polarised): 9.7 min on 32 vCPUs (Intel Xeon).", "Together these used 45 vCPU-hours."]}}